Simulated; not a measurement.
{"formula": "Sr2Mg3Au2", "space_group": "C2/m", "property": "optical response and colour of a metal", "method": {"name": "r²SCAN", "program": "dft", "known_error": "In our tests on 21 metals, its reflectance near 633 nm missed the measured one by 4 percentage points in the median, but by 19 to 28 in copper, TiN and AuAl₂, and in an earlier test by 38 in VN."}, "notes": ["The spectrum is that of independent particles, without local fields or spin–orbit coupling. The free electrons' damping isn't calculated, but taken as 0.1 eV. The transitions between bands are smeared by 0.1 eV, and their lifetimes, which would smooth peaks and dips, are left out.", "A reflectance is a flat surface's at normal incidence, and the colour is that of its mirror reflection in daylight. They and ε are means over polarisations. The film is free-standing and has that mean ε, and the sunlight is AM1.5G. The sphere is far smaller than the wavelength, and a value for a range is a mean over photon energy. The dip is the lowest clear local minimum from 390 to 750 nm, and its place is only rough.", "r²SCAN puts the filled d bands of Au too high, so any transitions from them begin too low, in a true metal by some tenths of an eV.", "The lowest plasmon is taken as the first energy at which ε₁ rises through zero with an ε₂ under 2, or under 5 if that zero is sharp. The strongest peak of energy loss can lie far higher. Over 8 eV ε₁ often grazes zero, so the plasmon can be many eV wide, and another zero could have counted. Its energy hasn't been tested against measurement."], "structure": {"cell": {"a": 11.467, "b": 4.442, "c": 8.05, "beta": 116.13}, "sites": [["Sr", "4i", 0.3621, 0, 0.2199], ["Mg", "2a", 0, 0, 0], ["Mg", "4i", 0.145, 0, 0.4325], ["Au", "4i", 0.355, 0, 0.7875]], "relaxed_in": "r²SCAN", "starting_structure": "a calculated one from the Alexandria database"}, "values": {"unscreened_plasma_energy_of_free_electrons_eV": 4.27, "least_unscreened_plasma_energy_over_polarisations_eV": 3.41, "polarisation_of_plasmon_and_onset": "in the direction in which the crystal conducts best", "lowest_plasmon_eV": 8.6, "interband_onset_eV": null, "reflectance_percent": {"450 nm": 65, "550 nm": 71, "633 nm": 67, "650 nm": 67}, "permittivity_at_633_nm": {"ε1": -11, "ε2": 14}, "dip_in_reflectance": {"wavelength_nm": 690, "reflectance_percent": 66}, "interband_ε2": {"0.5 eV": 74, "0.75 eV": 62, "1 eV": 38, "1.25 eV": 22, "1.5 eV": 16, "2 eV": 14, "3 eV": 4.6, "5 eV": 3.3}, "plasmonic_quality_−ε1/ε2_at_633_nm": 0.79, "colour_CIELAB": {"L*": 87, "a*": -3, "b*": 4, "C*": 5}, "sunlight_absorbed_by_an_opaque_piece_percent": 29, "daylight_through_a_10_nm_film_percent": 34, "width_of_hyperbolic_range_eV": 0.0, "absorption_of_a_small_sphere_in_water_um2_per_um3": {"400 to 700 nm": 26, "700 to 1350 nm": 5.3}, "mean_interband_ε2_from_800_to_2500_nm": 41}, "ground_state": {"method": "r²SCAN", "program": "dft", "energy_above_hull_meV_per_atom": 16, "magnetic_order": "none"}, "notes_on_the_results": {"notes": ["The free electrons' plasma energy is 4.27 eV (5.1 along b, 4.1 at 37° from c and 3.4 at 11° from a). The plasmon is given for light polarised in the direction in which the crystal conducts best. That polarisation's ε₁ first rises through zero at 4.75 eV, but with an ε₂ of 2.1 that is too damped to count as a plasmon. With such a loss a zero counts only if its width is under a fifth of its energy, and this one's width is 2.19 eV. The lowest zero that is sharp, or has little loss, is the plasmon at 8.60 eV.", "Up to 8 eV, the mean ε₂ of the transitions between bands has a local peak of 3.5 at 5.3 eV. For light polarised in the direction in which the crystal conducts best, the ε₂ of the transitions between bands is already over 1 at 0.3 eV, the lowest energy that is looked at, so no onset is given. A clear window, in which it stays under 1 just above the plasmon, is looked for only where the plasmon lies under 5 eV.", "At 633 nm, by axis, ε is −15 + 13i along b, −13 + 19i at 38° from c and −5.4 + 12i at 12° from a. Depending on the polarisation, the reflectance runs from 58 to 75%, a contrast of 17 points.", "Between 0.5 and 5 eV, a small sphere of it in water absorbs with its most prominent peak at 3.77 eV, where its cross-section for each volume is 154 μm² per μm³ and ε is −3.1 + 2.0i for the polarisation that absorbs most. The sphere's plasmon needs ε₁ near −3.5 and a small ε₂.", "From 4.33 eV to 5.39 eV, ε₁ is negative for one polarisation and positive for another, and that is the widest of several such stretches. But to count as hyperbolic it has to be larger in size than ε₂ in both, and no such range is 0.05 eV wide. Within that stretch it comes nearest at 4.63 eV, where ε is −0.62 + 2.3i nearly perpendicular to the ab plane and 0.86 + 3.2i at 6° from a."]}, "run_times": {"this_property": ["r²SCAN single point with independent-particle optics (7 atoms, 360 k-points, 180-point k-mesh for the optics, 106 bands, k·p interpolation between the k-points): 99 s on 4 vCPUs (AMD EPYC)."]}}